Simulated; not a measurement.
{"formula": "BeGa2Te4", "space_group": "I-4", "property": "spin–orbit splittings at the band edges", "method": {"name": "r²SCAN with spin–orbit coupling", "program": "dft", "known_error": "In our tests on 11 semiconductors with no atom heavier than tellurium, r²SCAN's split-off energies were typically 5% under the measured ones (in Carrier and Wei, arXiv:cond-mat/0403409), while its gaps are usually too narrow, and its spin splittings have had only one test against measurement (Sakano et al., arXiv:1205.3005)."}, "notes": ["The bands, and so the gap, were made self-consistent with spin–orbit coupling, with no atom moved.", "Coordinates of k are in the reciprocal axes of the conventional cell.", "The remaining notes are on the crystal's structure and ground state.", "Without spin–orbit coupling, a narrow gap in r²SCAN+rVV10 of a compound of Sb, Te, Hg or Tl can be too wide as well as too narrow.", "With spin–orbit coupling a gap in r²SCAN+rVV10 is usually too narrow, so it needn't be nearer the real one than the gap without."], "structure": {"cell": {"a": 5.818, "c": 11.711}, "sites": [["Be", "2a", 0, 0, 0], ["Ga", "2b", 0, 0, 0.5], ["Ga", "2c", 0, 0.5, 0.25], ["Te", "8g", 0.2196, 0.2551, 0.8719]], "relaxed_in": "r²SCAN+rVV10", "starting_structure": "a calculated one, made by putting other elements into a structure from the Materials Project or the Crystallography Open Database and relaxing it with the learned potential PET-OMat"}, "values": {"r²SCAN_gap_without_the_coupling_eV": 1.19, "r²SCAN_gap_with_the_coupling_eV": 0.92, "valence_top_at": "Γ", "conduction_bottom_at": "near k = (0, 0, 0.92)", "valence_split_off_energy_eV": 0.86, "valence_spin_splitting_meV": 0, "valence_spin_splitting_coefficient_α_eV_Å": 0.16, "conduction_spin_splitting_meV": 0}, "ground_state": {"method": "r²SCAN+rVV10", "program": "dft", "energy_above_hull_meV_per_atom": 0, "magnetic_order": "none"}, "notes_on_the_results": {"notes": ["Without the coupling, the valence edge at Γ has three levels within 83 meV. With it, the second pair of levels there lies 52 meV lower than the first, and the third 885 meV lower. That fits one threefold level which the crystal field has split, with a split-off energy of 857 meV, though the levels' orbitals weren't examined.", "Without the coupling, the conduction edge isn't a threefold level that lies clear of the other bands, so it gets no split-off energy.", "Spins at the valence edge: the band's two branches lie within 1 meV of each other. Near Γ they part by 2αk, with a linear coefficient α of 0.16 eV Å across [0 0 1] and next to nothing along it. The two branches carry next to no spin.", "Spins at the conduction edge: the band's two branches lie within 1 meV of each other. The edge lies 0.045 Å⁻¹ from the zone-boundary point k = (0, 0, 1), where time reversal makes them meet, and 6.1 meV lower than the band there. That is more than the splitting, so the edge has been moved by something else, and no linear coefficient describes it. Close to that point the band's branches part by 2αk, with α of 0.12 eV Å across [0 0 1] and next to nothing along it, which doesn't count as the edge's."]}, "run_times": {"this_property": ["r²SCAN single point, 2 runs (7 atoms): 8 s (4×4×4 k-mesh) and 14 s (200 k-points) on 4 vCPUs (Intel Xeon 6975P-C).", "r²SCAN single point with band energies, 2 runs (7 atoms, 4×4×4 k-mesh): 9 s (bands at 37 k-points) and 29 s (bands at 62 k-points) on 4 vCPUs.", "r²SCAN+SOC single point with band energies (7 atoms, 4×4×4 k-mesh, with a search for the band edges over many further k-points): 31 s on 16 vCPUs (Intel Xeon).", "Together these used 12 vCPU-minutes."]}}